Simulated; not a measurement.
{"formula": "AgInSnS4", "space_group": "Imma", "property": "Seebeck coefficient against doping and temperature", "of": {"carriers": "holes"}, "method": {"name": "Boltzmann equation at a constant relaxation time, on HSE06's bands with spin–orbit coupling, as our own script fitted them to its levels and r²SCAN's", "program": "The DFT code and BoltzTraP2 26.3.1", "known_error": "In our tests on 16 doped crystals with gaps under 1 eV in r²SCAN, it missed 66 measured coefficients by 20 μV/K in the median, and nine in ten by under 70."}, "notes": ["BoltzTraP2 interpolated the bands from 439 k-points that symmetry leaves distinct, and misses further points near the edges by about 6 meV.", "Each mass is that of one parabolic band with as many holes and the same conductivity or Seebeck coefficient.", "The values without an axis are for grains of all orientations side by side.", "While one sign of carrier conducts, the coefficient depends on how the relaxation time changes with energy, and not on its length. The second set of values has scattering in proportion to the density of states, which in doped crystals missed measurements by more, nearly always falling short, and sometimes had the wrong sign.", "Doping only moves the Fermi level in the static crystal's bands, which is crude at 10²¹ per cm³. Phonon drag and polarons are left out, and whether the crystal can be so doped or so heated isn't calculated.", "The remaining notes are on the crystal's structure and ground state.", "r²SCAN puts Cu's and Ag's filled d levels too high, so such a compound's gap is typically 0.6 to 1.1 eV too narrow, and can close."], "caution": "Some of these results are doubtful; see the notes after them.", "values": {"net_doping_per_cm3": [1e+18, 1e+19, 1e+20, 1e+21], "seebeck_coefficient_microvolt_per_K": {"300 K": [677, 480, 288, 112], "600 K": [763, 565, 368, 176], "900 K": [808, 612, 414, 220]}, "seebeck_coefficient_with_scattering_by_density_of_states_microvolt_per_K": {"300 K": [555, 358, 176, 51], "600 K": [686, 488, 293, 120], "900 K": [595, 557, 362, 178]}, "seebeck_coefficient_by_axis_microvolt_per_K": {"a": {"300 K": [652, 455, 266, 106], "600 K": [756, 558, 361, 175], "900 K": [803, 606, 408, 215]}, "b": {"300 K": [711, 513, 315, 118], "600 K": [772, 574, 376, 180], "900 K": [815, 619, 421, 226]}, "c": {"300 K": [705, 507, 310, 116], "600 K": [768, 570, 372, 176], "900 K": [811, 615, 417, 222]}}, "conductivity_over_relaxation_time_1e18_per_ohm_m_s": {"300 K": [0.036, 0.36, 3.5, 29], "600 K": [0.023, 0.23, 2.3, 20], "900 K": [0.018, 0.18, 1.7, 16]}, "conductivity_over_relaxation_time_by_axis_1e18_per_ohm_m_s": {"a": {"300 K": [0.059, 0.59, 5.5, 40], "600 K": [0.034, 0.34, 3.4, 29], "900 K": [0.025, 0.25, 2.5, 23]}, "b": {"300 K": [0.022, 0.22, 2.3, 22], "600 K": [0.017, 0.17, 1.7, 15], "900 K": [0.013, 0.13, 1.3, 12]}, "c": {"300 K": [0.026, 0.26, 2.6, 25], "600 K": [0.019, 0.19, 1.9, 17], "900 K": [0.014, 0.14, 1.4, 13]}}, "undoped_seebeck_coefficient_microvolt_per_K": {"900 K": -554}, "undoped_seebeck_coefficient_with_scattering_by_density_of_states_microvolt_per_K": {"900 K": -744}, "undoped_seebeck_coefficient_by_axis_microvolt_per_K": {"a": {"900 K": -450}, "b": {"900 K": -625}, "c": {"900 K": -590}}, "undoped_conductivity_over_relaxation_time_1e18_per_ohm_m_s": {"900 K": 0.0016}, "undoped_conductivity_over_relaxation_time_by_axis_1e18_per_ohm_m_s": {"a": {"900 K": 0.0016}, "b": {"900 K": 0.0016}, "c": {"900 K": 0.0015}}, "undoped_carriers_of_each_sign_per_cm3": {"900 K": 1.2e+16}, "fermi_level_below_the_valence_band_top_eV": {"300 K": [-0.13, -0.07, 0.0, 0.08], "600 K": [-0.33, -0.21, -0.09, 0.04], "900 K": [-0.56, -0.38, -0.2, -0.01]}, "conductivity_mass_in_electron_masses": {"300 K": [0.79, 0.79, 0.81, 0.98], "600 K": [1.2, 1.2, 1.2, 1.4], "900 K": [1.6, 1.6, 1.6, 1.8]}, "seebeck_mass_in_electron_masses": {"300 K": [4.1, 4.2, 4.3, 4.1], "600 K": [4.0, 4.0, 4.0, 3.9], "900 K": [3.9, 3.9, 3.9, 3.8]}, "highest_power_factor_over_relaxation_time_1e10_W_per_m_K2_s": {"300 K": 43, "600 K": 63, "900 K": 77}, "doping_at_that_power_factor_per_cm3": {"300 K": 5e+20, "600 K": 9e+20, "900 K": 1e+21}, "seebeck_coefficient_at_that_power_factor_microvolt_per_K": {"300 K": 166, "600 K": 186, "900 K": 220}, "gap_of_these_bands_eV": 1.45}, "structure": {"cell": {"a": 7.65, "b": 7.657, "c": 10.825}, "sites": [["Ag", "4e", 0, 0.25, 0.6177], ["In", "4a", 0, 0, 0], ["Sn", "4c", 0.25, 0.25, 0.25], ["S", "8h", 0, 0.0186, 0.2457], ["S", "8i", 0.2324, 0.25, 0.014]], "relaxed_in": "r²SCAN", "starting_structure": "a calculated one from the Materials Project"}, "ground_state": {"method": "r²SCAN", "program": "dft", "energy_above_hull_meV_per_atom": 0, "magnetic_order": "none"}, "notes_on_the_results": {"notes": ["The bands are r²SCAN's, corrected by a fit to HSE06's own levels at 36 k-points. Near the edges the fit misses a point that is left out of it by about 5 meV, on average.", "The bands have a gap of 1.45 eV, against a gap of 0.92 eV in r²SCAN with spin–orbit coupling.", "Within 0.3 eV of their top, the valence bands have maxima at a point near k = (0, 0.5, 0) (2 valleys), at a point near k = (0.27, 0.27, 0.53) (8 valleys, 0.04 eV lower), at a point near k = (0.53, 0, 0) (2 valleys, 0.04 eV lower), at the zone-boundary point k = (0.5, 0, 0.5) (2 valleys, 0.15 eV lower) and further off at other points. Here k is in the reciprocal axes of the conventional cell. Near the valence band's top the fit misses one of HSE06's own levels by 26 meV, so a valley there may be only the fit's, and the holes' masses and coefficients may be well off. Valleys with a barrier of under 15 meV between them count as one.", "At 900 K and light doping, the undoped crystal's own electrons and holes shrink the second set's values, which then hang on the gap.", "The undoped values hang on the gap, and the coefficient above all on the assumption that electrons and holes have the same relaxation time. At 900 K they hold only for a perfect crystal, since a real one's defects can outnumber so few carriers. At 900 K the coefficient can be tens of μV/K off, since the sums count no state over 18 kT from the Fermi level. At 300 and 600 K the gap is too wide for the sums to give them.", "The highest power factor is sought among the dopings of 10¹⁷ to 10²¹ per cm³ that give the coefficient the carriers' own sign, and leave the Fermi level within 0.5 eV of the gap. At 900 K it is still rising at one of those limits."]}, "run_times": {"this_property": ["r²SCAN+SOC single point with band energies, 10 runs (14 atoms, 4×4×4 k-mesh): from 11 s (bands at 4 k-points) to 84 s (bands at 87 k-points) on 16 vCPUs, summing to 5.2 min.", "Gaussian-process model of a hybrid's correction to the bands, 3 runs: 2 to 4 s each on 4 vCPUs (Intel Xeon), summing to 9 s.", "HSE06+SOC single point with band energies, 2 runs (14 atoms, 16 k-points, light settings): 2.2 min (bands at 18 k-points) and 2.2 min (bands at 12 k-points) on 16 vCPUs (AMD EPYC).", "BoltzTraP2, band interpolation and Boltzmann transport (14 atoms, 13 bands, 439 irreducible k-points): 11 s on 4 vCPUs (Intel Xeon).", "BoltzTraP2, band interpolation and search for valleys (14 atoms, 13 bands, 439 irreducible k-points): 10 s on 4 vCPUs (Intel Xeon).", "Together these used 2.6 vCPU-hours."]}}